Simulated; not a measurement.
{"material": "Pd2Be", "structure_type": "space group I4/mmm", "space_group": "I4/mmm (139)", "method": "Plane-wave PAW DFT, on a perfect, fully ordered crystal. r²SCAN, PBEsol and RPBE each relaxed it at 0 K within its space group, and searched its primitive cell for a lower electronic or magnetic state. Each keeps its own lattice. The main method is r²SCAN, whose lattice and moments any further method takes, with no such search. Spin–orbit coupling is left out unless it's named. Each film or square line is a flawless single crystal at 295 K, with the bulk's bands, and with walls that are assumed to scatter every electron diffusely. Grain boundaries, liners, surface states and confinement are left out, so the narrowest widths only show that model's limit. It's solved in the relaxation-time approximation, in which each state takes the transport time of the nearest patch of the Fermi surface in the bulk's full Boltzmann solution for scattering by phonons. A mean is over 192 evenly spread orientations, as for long grains in series.", "lab_check": "This model passed its lab check on elemental metals' films. With diffuse faces the main method differed from 16 measured rises in resistivity of thin single-crystal films, of 6 elemental metals and nearly all from one laboratory, by 39% on average (12 too low), where our limit for passing is 50%, and gave about half of the one magnet's. It differed from 12 less certain values by a factor of 1.5 on average. An earlier study of this model missed a stricter limit on more films. Lines are unchecked. No compound has a firm check.", "conventional_cell_by_method": {"r²SCAN": {"a_A": 2.7541, "c_A": 9.7928}, "PBEsol": {"a_A": 2.7384, "c_A": 9.7072}, "RPBE": {"a_A": 2.797, "c_A": 9.9427}}, "primitive_cell_in_r²SCAN": {"vectors_A": [[-1.377, 1.377, 4.8964], [1.377, -1.377, 4.8964], [1.377, 1.377, -4.8964]], "fractional_sites": [["Pd", 0.3563, 0.3563, 0.0], ["Pd", 0.6437, 0.6437, 0.0], ["Be", 0.0, 0.0, 0.0]]}, "largest_difference_from_a_fuller_solution_on_the_Cartesian_axes_at_5_to_20_nm_percent": {"r²SCAN": 1.2, "PBEsol": 1.7, "RPBE": 1.4, "r²SCAN with spin–orbit coupling": 1.4}, "widths_nm": [2, 3, 4, 5, 7, 10, 15, 20, 30, 50], "mean_resistivity_uohm_cm": {"r²SCAN": {"bulk": 3.52, "film": [21.0, 16.0, 13.3, 11.6, 9.56, 7.92, 6.55, 5.82, 5.05, 4.42], "line": [47.1, 32.9, 25.7, 21.4, 16.4, 12.6, 9.6, 8.08, 6.53, 5.28]}, "PBEsol": {"bulk": 3.71, "film": [20.9, 16.0, 13.3, 11.7, 9.65, 8.03, 6.68, 5.96, 5.21, 4.59], "line": [45.8, 32.1, 25.2, 21.0, 16.2, 12.5, 9.62, 8.14, 6.64, 5.43]}, "RPBE": {"bulk": 3.95, "film": [22.2, 17.0, 14.1, 12.4, 10.2, 8.51, 7.08, 6.32, 5.53, 4.87], "line": [48.8, 34.2, 26.8, 22.4, 17.2, 13.3, 10.2, 8.63, 7.04, 5.75]}, "r²SCAN with spin–orbit coupling": {"bulk": 3.58, "film": [21.2, 16.1, 13.4, 11.7, 9.65, 7.99, 6.62, 5.89, 5.12, 4.48], "line": [47.3, 33.1, 25.9, 21.5, 16.5, 12.7, 9.68, 8.15, 6.6, 5.35]}}, "least_and_most_of_the_orientations_tried_in_r²SCAN_uohm_cm": {"film": {"5 nm": [8.37, 17.5], "10 nm": [5.85, 11.1], "20 nm": [4.41, 7.76]}, "line": {"5 nm": [15.0, 28.5], "10 nm": [9.1, 16.4], "20 nm": [6.02, 10.4]}}, "by_top_face_in_r²SCAN_uohm_cm": {"(001), with the current along [100]": {"film": {"5 nm": 8.37, "10 nm": 5.85, "20 nm": 4.41}, "line": {"5 nm": 15.1, "10 nm": 9.13, "20 nm": 6.04}}, "(001), with the current at right angles to [100]": {"film": {"5 nm": 8.37, "10 nm": 5.85, "20 nm": 4.41}, "line": {"5 nm": 15.1, "10 nm": 9.13, "20 nm": 6.04}}, "(100), with the current along [010]": {"film": {"5 nm": 9.5, "10 nm": 6.42, "20 nm": 4.7}, "line": {"5 nm": 15.0, "10 nm": 9.12, "20 nm": 6.03}}, "(100), with the current at right angles to [010]": {"film": {"5 nm": 17.5, "10 nm": 11.1, "20 nm": 7.76}, "line": {"5 nm": 28.5, "10 nm": 16.4, "20 nm": 10.4}}, "(110), with the current along [1-10]": {"film": {"5 nm": 11.1, "10 nm": 7.7, "20 nm": 5.61}, "line": {"5 nm": 21.4, "10 nm": 12.3, "20 nm": 7.57}}, "(110), with the current at right angles to [1-10]": {"film": {"5 nm": 12.7, "10 nm": 9.25, "20 nm": 7.16}, "line": {"5 nm": 27.9, "10 nm": 16.1, "20 nm": 10.2}}, "(101), with the current along [010]": {"film": {"5 nm": 8.88, "10 nm": 6.16, "20 nm": 4.6}, "line": {"5 nm": 15.0, "10 nm": 9.1, "20 nm": 6.02}}, "(101), with the current at right angles to [010]": {"film": {"5 nm": 13.6, "10 nm": 9.52, "20 nm": 7.16}, "line": {"5 nm": 26.4, "10 nm": 15.5, "20 nm": 9.97}}, "(111), with the current along [1-10]": {"film": {"5 nm": 11.5, "10 nm": 7.84, "20 nm": 5.65}, "line": {"5 nm": 21.5, "10 nm": 12.3, "20 nm": 7.58}}, "(111), with the current at right angles to [1-10]": {"film": {"5 nm": 13.3, "10 nm": 9.43, "20 nm": 7.17}, "line": {"5 nm": 26.8, "10 nm": 15.6, "20 nm": 10.0}}}, "mean_resistivity_of_a_10_nm_line": {"range_across_methods_as_percent_of_their_mean": 6.0, "over_copper's_in_the_same_functional": {"r²SCAN": 1.55, "PBEsol": 1.56, "RPBE": 1.53, "r²SCAN with spin–orbit coupling": 1.56}}, "mean_resistivity_of_a_5_nm_line": {"range_across_methods_as_percent_of_their_mean": 6.2, "over_copper's_in_the_same_functional": {"r²SCAN": 1.47, "PBEsol": 1.47, "RPBE": 1.45, "r²SCAN with spin–orbit coupling": 1.48}}, "run_times": ["r²SCAN relaxation of the crystal, with a search for lower electronic states, in the DFT code (3 atoms): 182 s on 32 vCPUs (AMD EPYC).", "PBEsol relaxation of the crystal, with a search for lower electronic states, in the DFT code (3 atoms): 533 s on 32 vCPUs (Intel Xeon).", "RPBE relaxation of the crystal, with a search for lower electronic states, in the DFT code (3 atoms): 104 s on 32 vCPUs (AMD EPYC).", "r²SCAN phonons and phonon-limited resistivity, in the DFT code (3 atoms): 1,846 s on 32 vCPUs (Intel Xeon).", "PBEsol phonons and phonon-limited resistivity, in the DFT code (3 atoms): 527 s on 32 vCPUs (AMD EPYC).", "RPBE phonons and phonon-limited resistivity, in the DFT code (3 atoms): 561 s on 32 vCPUs (AMD EPYC).", "r²SCAN with spin–orbit coupling phonons and phonon-limited resistivity, in the DFT code (3 atoms): 14,933 s on 32 vCPUs (Intel Xeon)."]}